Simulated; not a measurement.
{"formula": "CaNb3O6", "space_group": "Immm", "property": "electric field gradients and quadrupole couplings", "method": {"name": "r²SCAN", "program": "dft", "known_error": "In our tests on 74 crystals, none a known magnet or with a U, 83 quadrupole couplings lay typically 10% from the measured ones, but small ones can be far off, and in four salts with nearly degenerate d orbitals Fe's Mössbauer splittings were mostly 1.6 to 3 times too large."}, "notes": ["The gradients are for atoms at rest. Vzz is the tensor's principal value of largest size. A coupling is the size of eQVzz/h, for the isotope's tabulated quadrupole moment Q (Stone, IAEA, INDC(NDS)-0833, 2021). A site's number counts its element's sites in the structure's order.", "The gradients are those of the magnetic state, whose order, uneven filling of the orbitals or slight distortion can give a site a gradient or an asymmetry that the structure's symmetry forbids. Where it makes a site's atoms differ, the largest is given. An NQR line leaves out the hyperfine field of that order, which would split it.", "The remaining notes are on the crystal's structure and ground state.", "r²SCAN can choose the wrong magnetic order, or give one to a crystal that really has none."], "caution": "Some of these results are doubtful; see the notes after them.", "structure": {"cell": {"a": 6.708, "b": 7.074, "c": 10.276}, "sites": [["Ca", "4e", 0.2474, 0, 0], ["Nb", "4f", 0.3071, 0.5, 0], ["Nb", "8l", 0, 0.2242, 0.2767], ["O", "4i", 0, 0, 0.158], ["O", "4j", 0.5, 0, 0.1594], ["O", "16o", 0.2288, 0.3025, 0.1342]], "relaxed_in": "r²SCAN", "starting_structure": "a calculated one from the Open Quantum Materials Database"}, "values": {"sites": {"Ca": {"Vzz_1e21_V_per_m2": 3.22, "asymmetry": 0.63, "isotope": "43Ca", "quadrupole_coupling_size_MHz": 3.17, "highest_NQR_line_MHz": 0.652}, "Nb1": {"Vzz_1e21_V_per_m2": 9.17, "asymmetry": 0.65, "Vzz_axis": "along a", "isotope": "93Nb", "quadrupole_coupling_size_MHz": 70.9, "highest_NQR_line_MHz": 11.4}, "Nb2": {"Vzz_1e21_V_per_m2": -5.72, "asymmetry": 0.48, "Vzz_axis": "towards a neighbouring O", "isotope": "93Nb", "quadrupole_coupling_size_MHz": 44.2, "highest_NQR_line_MHz": 7.23}, "O1": {"Vzz_1e21_V_per_m2": 1.19, "asymmetry": 0.94, "isotope": "17O", "quadrupole_coupling_size_MHz": 0.737, "highest_NQR_line_MHz": 0.197}, "O2": {"Vzz_1e21_V_per_m2": 2.08, "asymmetry": 0.54, "isotope": "17O", "quadrupole_coupling_size_MHz": 1.29, "highest_NQR_line_MHz": 0.367}, "O3": {"Vzz_1e21_V_per_m2": -3.01, "asymmetry": 0.38, "isotope": "17O", "quadrupole_coupling_size_MHz": 1.86, "highest_NQR_line_MHz": 0.544}}}, "ground_state": {"method": "r²SCAN", "program": "dft", "energy_above_hull_meV_per_atom": 12, "magnetic_order": "antiferromagnetic"}, "notes_on_the_results": {"notes": ["By Löwdin's projections, Nb1's d orbitals hold 3.65 electrons, and dxy + dx²−y² − (dxz + dyz)/2 − dz² is −0.62, with z along the axis of Vzz; Nb2's d orbitals hold 3.33 electrons, and dxy + dx²−y² − (dxz + dyz)/2 − dz² is +0.06, with z along the axis of Vzz. These counts move charge from anions to cations, so they compare only between sites with like neighbours, and to about 0.03 electron. A positive imbalance makes Vzz more positive, but uneven p orbitals, which aren't counted, often outweigh it.", "Where the asymmetry is near 1, Vzz's sign and axis say little.", "The remaining notes are on the crystal's structure and ground state.", "In r²SCAN, a gap as narrow as this crystal's is often half the real one, or less."]}, "run_times": {"this_property": ["r²SCAN single point with electric field gradients (40 atoms, 192 k-points, spin-polarised): 51 s on 16 vCPUs (AMD EPYC).", "r²SCAN single point (40 atoms, 192 k-points, spin-polarised): 87 s on 16 vCPUs (Intel Xeon).", "Together these used 37 vCPU-minutes."]}}